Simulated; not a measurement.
{"formula": "Sr2Si", "space_group": "Pnma", "property": "point defect", "of": {"defect": "N on Si's site"}, "method": {"name": "r²SCAN supercell at one k-point, searched from several starting structures in PBEsol, corrected for its size, and set against HSE06's band edges", "program": "VASP 6.6.1, with our DFT code for the band edges and the permittivity, and pydefect 0.10.1 for the correction", "known_error": "Twenty donors' levels were 0.15 eV from measured ones on average, but the seven deeper than 0.1 eV were 0.4 off and the worst 1.4; formation energies were 0.5 eV off for Schottky and Frenkel pairs, nearly all in halides, and a like calculation of neutral oxygen vacancies was 0.8 eV off."}, "notes": ["Charges from +1 to −3 were calculated, in a supercell of 48 atoms whose images lie 12.6 Å apart. There, at one mean-value k-point, away from Γ, VASP relaxed 21 defect structures with PBEsol, and then, with r²SCAN, the best at each charge that the defect held. A relaxation stops, often at its first step in the second functional, once it is predicted to gain under 4 meV more in the first or 8 meV in the second, and that gain is counted. One that runs out of steps may have up to 50 meV left. The size correction (after Kumagai and Oba) uses a static permittivity of 22 to 26 by axis.", "Aligned by the mean electrostatic potential, HSE06's valence-band top lies 0.21 eV below r²SCAN's, and its conduction-band bottom 0.01 eV below r²SCAN's, whose gap is 0.61 eV with the supercell's settings. Unless it is said below, a deep level stays put while those edges move, so its depth changes by that edge's shift.", "N₂ is taken as no richer than at 1000 K and 1 bar, and all else is at 0 K."], "caution": "Some of these results are doubtful; see the notes after them.", "structure": {"cell": {"a": 8.132, "b": 5.142, "c": 9.58}, "sites": [["Sr", "4c", 0.0187, 0.25, 0.1739], ["Sr", "4c", 0.1506, 0.25, 0.5785], ["Si", "4c", 0.2532, 0.25, 0.8985]], "relaxed_in": "r²SCAN", "starting_structure": "a measured one from the Crystallography Open Database"}, "values": {"host_band_gap_eV": 0.82, "stable_charges": [1, 0], "transition_levels": [{"charges": "+1/0", "above_valence_band_eV": 0.64, "below_conduction_band_eV": 0.18}], "formation_energy_with_fermi_level_at_valence_band_top_eV": {"+1": 0.58, "0": 1.22, "-1": 2.15, "-2": 3.33}, "formation_energy_with_fermi_level_in_mid_gap_eV": 0.99, "growth_for_these_energies": {"favours_the_defect": "most", "chemical_potentials_from_elements_at_0_K_eV": {"N": -2.13, "Si": -1.39}, "in_equilibrium_with": ["elemental Sr", "solid Sr₅Si₂N₆ from the Materials Project"]}, "unpaired_electrons": {"+1": 0, "0": 1}, "capture_of_a_carrier": {"charge_before": 0, "captures": "hole", "zero_phonon_line_eV": 0.64, "relaxation_energy_eV": 0.26, "mean_phonon_energy_meV": 26, "huang_rhys_factor": 10.1, "classical_barrier_to_nonradiative_capture_eV": 0.14, "emission_peak_if_radiative_eV": 0.38, "emission_width_at_300_K_eV": 0.28}}, "ground_state": {"method": "r²SCAN", "program": "our DFT code", "energy_above_hull_meV_per_atom": 0, "magnetic_order": "none"}, "notes_on_the_results": {"notes": ["No negative state was found to be stable in the gap (though the crossing (0/−1) lies only 0.11 eV inside the conduction band).", "At a charge of +1, it has 5 Sr at 2.48 to 2.55 Å, where Si had 9 Sr at 3.18 to 3.83 Å (of which 5 Sr are now 4.94 to 5.04 Å away), and lies 1.9 Å off the site. At a charge of 0, with one unpaired electron and 39% of the atoms' spin on one N, it has 5 Sr at 2.45 to 2.52 Å, where Si had 9 Sr at 3.18 to 3.83 Å (of which 5 Sr are now 5.00 to 5.22 Å away), and lies 2.1 Å off the site.", "At a charge of 0 the defect can capture a hole from the valence-band top, which frees 0.64 eV. The atoms then move, by 2.8 amu^½ Å in mass-weighted distance, and give 0.26 eV to phonons, so the emission peaks at 0.38 eV. Of that relaxation, 0.07 eV is the correction for the cell's size, mostly for the ions' polarisation beyond it. The motion and its forces are only those within the cell. By the forces that set off that motion, the phonons' mean energy is 26 meV, and so the Huang–Rhys factor is 10. That makes the band 0.19 eV wide at half its height in the cold, and 0.28 eV at 300 K. The two states' parabolas cross 0.14 eV up, which is the classical barrier to capture without light. Any error in HSE06's gap passes into these energies. Stiff modes rule the phonons' mean energy, so the Huang–Rhys factor is a lower bound. In our tests in GaN, this method's emission peaks were 0.15 to 0.9 eV too low.", "With the Fermi level at the valence-band top, the formation energy is 5.58 eV at a charge of −3. By these runs that charge is never stable, and in a larger cell the defect may not keep it.", "At a charge of −2, where it isn't stable, the last carriers may be the band's own, which only so small a cell holds near the defect. At a charge of 0 it has moved so far that it is really an interstitial beside a vacancy. Only the nearest neighbours are listed, so longer bonds may be left out.", "The remaining notes are on the crystal's structure and ground state.", "At its size, the gap in r²SCAN is typically 20 to 40% too narrow, by our tests, and can be under half the real one."]}, "run_times": {"this_property": ["Our DFT code, r²SCAN single point (12 atoms, 24 k-points): 4 s on 4 vCPUs (Intel Xeon 6975P-C).", "Our DFT code, HSE06 single point with band energies (12 atoms, 54 k-points, bands at 3 k-points): 86 s on 32 vCPUs (AMD EPYC).", "Our DFT code, r²SCAN single point with band energies (12 atoms, 54 k-points, bands at 4 k-points): 6 s on 4 vCPUs (AMD EPYC 9R45).", "Our DFT code, r²SCAN DFPT Γ-point phonons, permittivity and Born charges with their ground state (12 atoms, 108 k-points, further k-points of its own for the field's response): 5.6 min on 4 vCPUs (Intel Xeon 6975P-C).", "pydefect, finite-size charge corrections, 24 runs: 2 to 4 s each on 4 vCPUs (AMD EPYC), summing to 65 s.", "Its runs, timed or not, include those on the perfect crystal, and any on an element, but not those behind its hull of competing phases."]}}